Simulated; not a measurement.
{"formula": "Pb0.257Ge0.743Te", "space_group": "Fm-3m", "property": "random alloy", "of": {"alloy": "Pb1-xGexTe", "x": 0.743}, "method": {"name": "r²SCAN+rVV10 on a special quasirandom cell of 70 atoms, at 0 K and without the entropy of mixing; the gap is HSE06's without spin–orbit coupling, self-consistent on one k-point, plus what a dense mesh adds in the end members, and with degenerate band edges averaged", "program": "The DFT code, and icet 4.0 for the arrangement", "known_error": "We have no test on such alloys, and in our tests on seven alloys with a gap and no moments, whose interaction parameters were between 0 and 0.25 eV, those lay 0.03 eV from measured or fitted values on average, usually above."}, "notes": ["The distances are means over each shared site's 6 nearest atoms in the structure that is given, and leave out any bond that the cell has formed since.", "The formation energy is relative to diamond Ge, fcc Pb and trigonal Te.", "Our list of phases has no other structure of this formula, so none was compared."], "caution": "Some of these results are doubtful; see the notes after them.", "structure": {"cell": {"a": 6.183}, "sites": [[{"Pb": 0.257, "Ge": 0.743}, "4a", 0, 0, 0], ["Te", "4b", 0.5, 0.5, 0.5]], "relaxed_in": "r²SCAN+rVV10", "starting_structure": "one between the relaxed PbTe and GeTe, both begun in the structure of PbTe, which is a measured one from the Crystallography Open Database"}, "values": {"band_gap_eV": null, "end_members_gaps_in_this_structure_eV": {"PbTe": 1.15, "GeTe": 0.42}, "mixing_energy_meV_per_atom": 8.9, "interaction_parameter_eV_per_shared_site": 0.094, "formation_energy_eV_per_atom": -0.131, "density_g_per_cm3": 6.62, "volume_Å3_per_atom": 29.47, "volume_above_vegards_law_percent": 4.9, "mean_lengths_of_the_given_structures_bonds_Å": {"Pb–Te": 3.2, "Ge–Te": 3.07}}, "ground_state": {"method": "r²SCAN+rVV10", "program": "dft", "energy_above_hull_meV_per_atom": 45}, "notes_on_the_results": {"notes": ["The cell didn't keep the structure that is given, since the atoms of one kind of site moved 0.17 Å together, so its values are those of a distorted form.", "Its gap in HSE06 has no value. Taken as they stand, this cell's levels give 1.15 eV, but that is 0.5 eV above the line between the end members' gaps, which may come from a distortion that they weren't free to make, or from so small a cell's lack of the clusters that would narrow it.", "By a learned potential, GeTe would distort in this structure and gain 23 meV per atom. Its energy and volume leave that out, while the alloy's cell was free to distort, so the mixing energy may be too low, and the departure from Vegard's law may be the distortion's.", "Among measured and predicted phases the hull is of GeTe (R-3m) and PbTe (Fm-3m), and lies 36 meV per atom below the end members in this structure, from which the mixing energy is taken.", "The structure is the supercell's average, in PbTe's symmetry, and the atoms lie up to 0.34 Å from its sites. A learned potential took the relaxation's first steps, and DFT finished it."]}, "run_times": {"this_property": ["r²SCAN+rVV10 single point, 7 runs (2 atoms): from 1 s (9×9×9 k-mesh) to 11 s (6×6×6 k-mesh, spin-polarised) on 4 vCPUs, summing to 41 s.", "r²SCAN+rVV10 relaxation, 2 runs (2 atoms): 10 s (5×5×5 k-mesh, 5 steps) and 10 s (7×7×7 k-mesh, 4 steps) on 4 vCPUs (Intel Xeon).", "r²SCAN+rVV10 relaxation (70 atoms, 2×2×2 k-mesh, 10 steps): 23 min on 16 vCPUs (AMD EPYC).", "r²SCAN+rVV10 single point with band energies, 10 runs (2 atoms): from 1 s (432 k-points, bands at 4 k-points) to 8 s (5×5×5 k-mesh, bands at 13 k-points) on 4 vCPUs, summing to 31 s.", "r²SCAN+rVV10 single point with band energies (70 atoms, 1 k-point, bands at 28 k-points): 9.9 min on 16 vCPUs (AMD EPYC).", "r²SCAN+rVV10+SOC single point with band energies, 4 runs (2 atoms): from 8 s (35 k-points, bands at 5 k-points) to 38 s (5×5×5 k-mesh, with a search for the band edges) on 4 vCPUs (Intel Xeon), summing to 72 s.", "r²SCAN+rVV10+SOC single point with band energies (70 atoms, 1 k-point, bands at 2 k-points): 71 min on 16 vCPUs (Intel Xeon).", "The learned potential PET-MAD, first guess at the structure, which DFT may not use (2 atoms): 9 s on 4 vCPUs (Intel Xeon).", "The learned potential PET-MAD, relaxations of the shaken end members, with the choice of their supercell (70 atoms): 26 s on 4 vCPUs (AMD EPYC).", "HSE06 single point with band energies, 4 runs (2 atoms, bands at 5 k-points): from 9 s (35 k-points) to 15 s (7×7×7 k-mesh) on 16 vCPUs, summing to 50 s.", "icet and the learned potential PET-MAD, search for a special quasirandom structure, and its relaxation to start DFT from (70 atoms): 1.7 min on 4 vCPUs (AMD EPYC).", "HSE06 single point with unfolded bands (70 atoms, 1 k-point, bands at 3 k-points): 33 min on 32 vCPUs (Intel Xeon).", "Together these used 46 vCPU-hours.", "Of these, the runs added for a random alloy's supercell used 46 vCPU-hours.", "Its runs, timed or not, include those on its pure end members."]}}